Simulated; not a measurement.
{"title": "Selective deposition: MoO₂Cl₂ [dichlorodioxomolybdenum] on a layer of the inhibitor phenol on amorphous Si₃N₄ with 4.3 NH₂ and 4.3 NH per nm²", "layer": {"each_molecule_binds_by": "phenol → C₆H₅O* + H*", "molecules_in_the_full_cell": 2, "molecules_per_nm2": 1.7, "note": "The layer is taken as given here, whether or not it would form and last at a process's temperature."}, "notation": "A star marks what is bound to the surface, and an inhibitor's group is written as its formula in square brackets.", "series": [{"series": "Selective deposition: MoO₂Cl₂ [dichlorodioxomolybdenum] on a layer of phenol on each surface", "what_changes": "the surface"}, {"series": "Selective deposition: each precursor on a layer of phenol on amorphous Si₃N₄ with 4.3 NH₂ and 4.3 NH per nm²", "what_changes": "the precursor"}, {"series": "Selective deposition: MoO₂Cl₂ [dichlorodioxomolybdenum] on a layer of each inhibitor on amorphous Si₃N₄ with 4.3 NH₂ and 4.3 NH per nm²", "what_changes": "the inhibitor"}], "method": {"slab": "The slab was cut from a glass that learned NEP potentials quenched from the melt, and that r²SCAN+rVV10 relaxed to zero stress. Its lower part is held, and the cut bonds there are capped with H. The learned PET-MAD-S 1.6 annealed both the glass and the slab's top, and r²SCAN+rVV10 then chose among several forms. Learned potentials proposed the layer's packing. For this record DFT relaxed all but the 39 held atoms of the slab's 131 (Si₃₁C₁₂H₄₀N₄₆O₂), in a periodic cell of 10.73 by 10.87 Å at 87° (1.16 nm²) that is 27.5 Å high. Those atoms and that height are the full layer's.", "dft": "Plane-wave PAW DFT, with a cutoff of 540 eV (around which the plane waves fade out), the Γ point alone, Gaussian smearing of 0.01 eV and a dipole correction. Each gas is one molecule in a box, at the same cutoff. Structures were converged on r²SCAN+rVV10's own forces, to 0.05 eV/Å, or at worst 0.1, unless a doubt says otherwise, by our optimiser, in which a learned potential only chooses the next point. Each energy is then a single point with a search for lower electronic states, magnetic ones included. The values in HSE06-D3(BJ), optB88-vdW and rev-vdW-DF2 are such single points on r²SCAN+rVV10's structures, and not those methods' own minima or saddles.", "search": "The structures were proposed by the potential PET-MAD (PET-MAD-S 1.6, learned from r²SCAN without spin), with D3(BJ) added. For binding, the whole precursor was dropped on the layer from up to 32 starts, and the lowest were briefly annealed with the layer. A reaction's own start counts as bound too, unless the potential's way in to it has a hump that would hinder it. A lower start behind such a hump is noted, or listed as a reaction if it binds by over 1.8 eV. Each search's energies count from the lowest, in DFT, of a few forms of the layer alone, among them any lower one that it had itself made. These reactions were searched, unless a note says otherwise: up to three sorts with the face itself, at the roomiest places that the layer leaves, and the likeliest of a few sorts of attack on the inhibitor. For each, the precursor was lowered into the layer from up to 32 starts, held with its bonds half made, and annealed. The lowest structures were climbed to saddles, or scanned along those bonds. Where the top was low, the precursor was also drawn back out by stages, to look for a higher point on its way in. DFT then converged the best path's top and its products, but didn't follow the path between them. A saddle has a negative curvature in DFT along the reacting bonds, and may have soft unstable motions besides. Where none was reached, the top is a structure that springs held, without the springs' energy, which can lie above or below the true saddle. Where the way in has a top too, the values are for the one whose free energy at 500 K is estimated to be higher, and each rate takes whichever is higher by its own method and temperature. A second learned potential also annealed some of the best structures, and its structure is used where DFT found that clearly lower. A lower pose or path, or another reaction altogether, may exist.", "states": "All of these are r²SCAN+rVV10's, unless a key names another method. An atom's number is its place in the cell, and a bonded neighbour is any atom within about 1.3 times the sum of the covalent radii, which at a saddle can be a mere contact. Energies count from the surface before the step, with any arriving gas far away. A slab's gap and edges are those of the whole thin slab at its k-points, surface states and underside included, so they aren't the material's own. The dipole is the whole cell's, and is positive where its positive end is on top. The room above a site is the mean distance to the inhibitors' nearest heavy atom from points 1.5, 3 and 4.5 Å above it, each counted up to 6 Å. Positions are those of the precursor and the atoms that hold it, with the vacuum along +z.", "rates": "Rates are by transition-state theory, from each named method's energies on r²SCAN+rVV10's structures, with a value for each temperature. The spread is the range of the methods' logarithms. rev-vdW-DF2 and optB88-vdW are close kin, so their agreement shows little. Gases are ideal, with their translation, rigid rotation, symmetry number and spin. Calculated vibrations are r²SCAN+rVV10's harmonic ones, of the whole molecule and of the surface's light atoms that it engages. A small imaginary one counts as real, and any under 50 cm⁻¹ is raised to that. Estimated vibrations come from a rule of ours, which turns a gas's rigid motions into soft vibrations and is fitted to calculated ones, so their prefactors are only typical ones. On 919 calculated states, most of them outside that fit, it misses the free energy's thermal part by 12% on average (about 13-fold in a rate at 280 °C), and by far more with bulky ligands, so it's shifted to match a like calculated state where there is one. Every site is taken to cover 0.2 nm², to match the calculated one, to ignore its neighbours and to trap each molecule that strikes it while it's empty. Desorption follows from that by detailed balance. “At once” marks a constant over kT/h, about 10¹³ s⁻¹, where this theory fails and no spread is given. A reaction's rate is how fast an unreacted site is converted for good, if that were its only reaction. A product can fall back until its by-product leaves, or until a further step uses it up, which is assumed to take a second. Only the time that a site spends unreacted is counted, so a rate can exceed that step's. The rate includes the wait for a molecule, so it can't exceed the collisions, and methods that all reach that limit may still differ on the barrier. Tunnelling, other conformers and a weakly bound molecule's free gliding are left out, so the spread isn't the whole error. These are single steps on an ideal face, and not rates of growth."}, "known_errors": ["This method's transition states missed our check against measurements: r²SCAN+rVV10 put 18 of 19, mostly of small molecules on silicon and metals, lower against the gas than experiments do, and was off by 0.38 eV on average (76% of their mean size, or 3.7 decades in a rate at 250 °C), and rev-vdW-DF2 by 0.30 eV (59%). A second check judged r²SCAN+rVV10's mean errors by pass marks that we fixed beforehand. Its measurements are mostly of small molecules, and its desorptions mostly of weakly bound ones, near 200 K. The 55 free-energy barriers to desorption from metals were 22% off, mostly too high, which passes, but is no better than guessing one value for all (rev-vdW-DF2 was 30% off, mostly too low, and misses). Without Au and Ag r²SCAN+rVV10's error is 32%, which would miss. The 31 on bare oxides and graphite were 18% off, which passes (rev-vdW-DF2 was 29% off, and misses). The 20 prefactors of desorption were 1.5 decades off, mostly too high, which only just passes, but is no better than guessing one value for all. The 16 free-energy barriers to a first reaction on metals were 26% off, mostly too low, which misses (rev-vdW-DF2 was 26% off, mostly too low, and misses). The 14 free-energy barriers to a layer's decomposition on metals were 51% off, mostly too high, which misses, and is no better than guessing one value for all (rev-vdW-DF2 was 50% off, and misses). The worst was four times too high, in a perfect layer that left its fragments no free site, and 3 more layers gave no value. The 10 chances that a precursor reacts at a collision were 4.2 decades off, too high in 8, which misses, and is no better than guessing one value for all (rev-vdW-DF2 was 4.0 decades off, too high in 8, and misses). About half of those references are our estimates from the dose that saturates a face, whereas the calculation is for its best site. The 12 chances that H₂ or CH₄ reacts at a collision with a metal were 1.6 decades off, too high in 12, which passes (rev-vdW-DF2 was 1.0 decades off, too high in 10, and passes). The 43 full layers' densities were 27% off, which misses. On metals the outcome was right for 42 of 43 molecules that react on heating, and 18 of 27 that leave whole, which misses. Another 5 of its slowest cases hadn't ended. No rate was checked for a precursor of Mo, Ru or Hf, on a native oxide, or for any precursor on a layer.", "The layer is one packing in a small periodic cell, on an ideal slab, and a missing molecule repeats in every cell. A real layer has a range of gaps, and boundaries and dirt, and can spread aside to make room. A co-reactant can also change it, as by hydrolysing a silane's remaining ligands. So these numbers don't say whether a real film grows. No barrier in a layer has been checked against a measurement.", "Forty cases on layers were searched again, from another seed and with twice the effort. In r²SCAN+rVV10, 76 bound states moved by 0.06 eV on average (5% of the binding), and three were lower by 0.2 to 0.9 eV. 126 reactions' tops moved by 0.15 eV (13% of their mean distance from the gas's level): 12 were lower by 0.2 to 1.3 eV, and 14 higher by 0.2 to 1.0. So the fastest rate at 250 °C moved over a hundredfold on 17 of 75 faces. Both searches share their potentials and their rules for sites, and can miss the same path.", "Outside the rates, energies are electronic ones, extrapolated to no smearing, with no zero-point, thermal or entropy terms and no spin–orbit coupling. They hold for this slab and coverage, and the slab's size wasn't varied for this case.", "These are calculated steps on ideal slabs, and no forecast of whether or where a film grows, even where the methods agree. A rule that we built on such steps called 22 of 50 published cases of selective deposition rightly (44%), where always saying “no selectivity” gets 25.", "The Si₃N₄ slab isn't in its lowest form. The values here count from the slab as it was prepared, unless they say otherwise."], "doubts": ["This is one patch of 1.2 nm² of one glass, whose sites differ from each other and from other patches'. Its top has tetrahedra that share an edge, which may be unusually reactive."], "on_the_full_layer": {"the_layer_alone": {"room_above_the_roomiest_site_Å": 4.4, "gap_eV": {"r²SCAN+rVV10": 3.66, "HSE06-D3(BJ)": 4.64}, "band_edges_from_the_vacuum_eV": {"r²SCAN+rVV10": {"highest_filled": -4.85, "lowest_empty": -1.19}, "HSE06-D3(BJ)": {"highest_filled": -5.48, "lowest_empty": -0.84}}, "dipole_e_Å": 0.3}, "binding": {"value": {"quantity": "adsorption energy of the whole precursor, which is negative where it binds", "eV": {"r²SCAN+rVV10": -1.35, "HSE06-D3(BJ)": -1.54, "optB88-vdW": -1.4, "rev-vdW-DF2": -1.19}, "agreement": "The slab's 4 methods with dispersion agree on the sign, and span 0.35 eV, or 26% of r²SCAN+rVV10's value."}, "held_by": "bonding of its Mo to the face's N, hydrogen bonding of its O to the face's H and hydrogen bonding of its Cl to the face's H", "shortest_distances_Å": {"its O to the face's H": 1.99, "its Mo to the face's N": 2.27}, "height_of_its_Mo_above_the_undisturbed_layer's_highest_heavy_atom_Å": -1.9, "bader_charge_of_the_bound_molecule_e": -0.22}, "reactions": [{"sort": "exchange of its Cl with the face's N–H", "equation": "N–H* + MoO₂Cl₂ → N–MoO₂Cl* + HCl", "outcome": "DFT converged a saddle, which in the learned potential leads from the whole precursor to the products. On the way in between the inhibitors, the potential found no hump that lay above both its own top of the reaction and a level 1.1 eV under the gas.", "values": [{"quantity": "energy of the saddle, from the layer and the gas apart", "eV": {"r²SCAN+rVV10": -0.1, "HSE06-D3(BJ)": -0.3, "optB88-vdW": -0.15, "rev-vdW-DF2": 0.02}, "agreement": "The slab's 4 methods with dispersion lie on both sides of zero, and span 0.32 eV, or 320% of r²SCAN+rVV10's value."}, {"quantity": "barrier, from the bound precursor to the saddle", "eV": {"r²SCAN+rVV10": 1.25, "HSE06-D3(BJ)": 1.25, "optB88-vdW": 1.24, "rev-vdW-DF2": 1.21}, "agreement": "The slab's 4 methods with dispersion span 0.04 eV, or 3% of r²SCAN+rVV10's value."}, {"quantity": "reaction energy with all the products on the surface, from the layer and the gas apart", "eV": {"r²SCAN+rVV10": -0.4, "HSE06-D3(BJ)": -0.64, "optB88-vdW": -0.5, "rev-vdW-DF2": -0.29}, "agreement": "The slab's 4 methods with dispersion agree on the sign, and span 0.35 eV, or 88% of r²SCAN+rVV10's value."}, {"quantity": "reaction energy with its last product in the gas, from the layer and the gas apart", "eV": {"r²SCAN+rVV10": 0.07, "HSE06-D3(BJ)": -0.18, "optB88-vdW": 0.0, "rev-vdW-DF2": 0.13}, "agreement": "The slab's 4 methods with dispersion disagree on the sign, and span 0.31 eV, about a value near zero."}], "states": [{"state": "the reaction's top", "energy_eV": -0.1, "lengths_Å": {"Mo132–N100": 2.01, "N100–H101": 1.4, "Mo132–Cl135": 3.27, "H101–Cl135": 1.5}, "height_of_its_Mo_above_the_undisturbed_layer's_highest_heavy_atom_Å": -2.7, "bonded_neighbours_Å": {"N100": "H102 1.03, Si64 1.79, Mo132 2.01", "H101": "Cl135 1.50", "Mo132": "O134 1.67, O133 1.69, N100 2.01, Cl136 2.26", "Cl135": "H101 1.50"}, "bader_charges_e": {"N100": -1.64, "H101": 0.43, "Mo132": 2.5, "Cl135": -0.57}, "gap_eV": {"r²SCAN+rVV10": 1.5, "HSE06-D3(BJ)": 2.39}, "dipole_e_Å": -0.24}, {"state": "the products on the surface", "energy_eV": -0.4, "lengths_Å": {"Mo132–N100": 1.93, "N100–H101": 3.32, "Mo132–Cl135": 3.87, "H101–Cl135": 1.32}, "height_of_its_Mo_above_the_undisturbed_layer's_highest_heavy_atom_Å": -2.6, "bonded_neighbours_Å": {"N100": "H102 1.02, Si64 1.75, Mo132 1.93", "H101": "Cl135 1.32", "Mo132": "O134 1.68, O133 1.70, N100 1.93, Cl136 2.27", "Cl135": "H101 1.32"}, "bader_charges_e": {"N100": -1.64, "H101": 0.38, "Mo132": 2.5, "Cl135": -0.41}, "gap_eV": {"r²SCAN+rVV10": 2.01, "HSE06-D3(BJ)": 2.95}, "dipole_e_Å": -0.16}, {"state": "the surface without what leaves", "energy_eV": 0.07, "lengths_Å": {"Mo132–N100": 1.92}, "height_of_its_Mo_above_the_undisturbed_layer's_highest_heavy_atom_Å": -2.6, "bonded_neighbours_Å": {"N100": "H102 1.02, Si64 1.75, Mo132 1.92", "Mo132": "O134 1.68, O133 1.70, N100 1.92, Cl136 2.27"}, "bader_charges_e": {"N100": -1.63, "Mo132": 2.5}, "gap_eV": {"r²SCAN+rVV10": 1.96, "HSE06-D3(BJ)": 2.89}, "dipole_e_Å": -0.13}], "positions_Å": {"the reaction's top": "Si64 8.00 7.61 12.49; N100 7.29 7.86 14.12; H101 8.05 8.83 14.78; H102 6.35 8.29 14.16; Mo132 7.67 6.58 15.63; O133 6.98 5.11 15.19; O134 6.81 7.12 16.96; Cl135 8.89 9.62 15.73; Cl136 9.80 6.13 16.21"}}, {"sort": "an attack at the O that anchors the inhibitor, with a ligand going to the face's Si", "equation": "[C₆H₅O]* + MoO₂Cl₂ → Cl* + [C₆H₅O]MoO₂Cl", "outcome": "DFT converged a saddle, which in the learned potential leads from the whole precursor to the products. On the way in between the inhibitors, the potential found no hump that lay above both its own top of the reaction and a level 1.1 eV under the gas.", "values": [{"quantity": "energy of the saddle, from the layer and the gas apart", "eV": {"r²SCAN+rVV10": 0.68, "HSE06-D3(BJ)": 0.48, "optB88-vdW": 0.62, "rev-vdW-DF2": 0.75}, "agreement": "The slab's 4 methods with dispersion agree on the sign, and span 0.27 eV, or 40% of r²SCAN+rVV10's value."}, {"quantity": "barrier, from the bound precursor to the saddle", "eV": {"r²SCAN+rVV10": 2.03, "HSE06-D3(BJ)": 2.02, "optB88-vdW": 2.01, "rev-vdW-DF2": 1.93}, "agreement": "The slab's 4 methods with dispersion span 0.10 eV, or 5% of r²SCAN+rVV10's value."}, {"quantity": "reaction energy with all the products on the surface, from the layer and the gas apart", "eV": {"r²SCAN+rVV10": -0.5, "HSE06-D3(BJ)": -0.65, "optB88-vdW": -0.55, "rev-vdW-DF2": -0.42}, "agreement": "The slab's 4 methods with dispersion agree on the sign, and span 0.23 eV, or 46% of r²SCAN+rVV10's value."}, {"quantity": "reaction energy with its last product in the gas, from the layer and the gas apart", "eV": {"r²SCAN+rVV10": 0.51, "HSE06-D3(BJ)": 0.54, "optB88-vdW": 0.56, "rev-vdW-DF2": 0.42}, "agreement": "The slab's 4 methods with dispersion agree on the sign, and span 0.14 eV, or 27% of r²SCAN+rVV10's value."}], "states": [{"state": "the reaction's top", "energy_eV": 0.68, "lengths_Å": {"Mo132–O119": 2.36, "Cl135–Si69": 2.22, "Mo132–Cl135": 3.14, "O119–Si69": 1.91}, "height_of_its_Mo_above_the_undisturbed_layer's_highest_heavy_atom_Å": -2.6, "bonded_neighbours_Å": {"Si69": "N70 1.82, N72 1.82, N57 1.85, O119 1.91, Cl135 2.22", "O119": "C120 1.37, Si69 1.91, Mo132 2.36", "Mo132": "O133 1.68, O134 1.69, O119 2.36, N72 2.10, Cl136 2.29", "Cl135": "Si69 2.22"}, "bader_charges_e": {"Si69": 3.11, "O119": -1.35, "Mo132": 2.53, "Cl135": -0.73}, "gap_eV": {"r²SCAN+rVV10": 1.37, "HSE06-D3(BJ)": 2.36}, "dipole_e_Å": -0.06}, {"state": "the products on the surface", "energy_eV": -0.5, "lengths_Å": {"Mo132–O119": 1.9, "Cl135–Si69": 2.05, "Mo132–Cl135": 4.07, "O119–Si69": 3.62}, "height_of_its_Mo_above_the_undisturbed_layer's_highest_heavy_atom_Å": -2.5, "bonded_neighbours_Å": {"Si69": "N70 1.75, N57 1.77, N72 1.80, Cl135 2.05", "O119": "C120 1.35, Mo132 1.90", "Mo132": "O133 1.71, O134 1.71, O119 1.90, Cl136 2.32, N72 2.36", "Cl135": "Si69 2.05"}, "bader_charges_e": {"Si69": 3.13, "O119": -1.15, "Mo132": 2.58, "Cl135": -0.8}, "gap_eV": {"r²SCAN+rVV10": 1.32, "HSE06-D3(BJ)": 2.24}, "dipole_e_Å": -0.01}, {"state": "the surface without what leaves", "energy_eV": 0.51, "lengths_Å": {"Cl135–Si69": 2.08}, "bonded_neighbours_Å": {"Si69": "N72 1.72, N70 1.76, N57 1.79, Cl135 2.08", "Cl135": "Si69 2.08"}, "bader_charges_e": {"Si69": 3.14, "Cl135": -0.81}, "gap_eV": {"r²SCAN+rVV10": 3.85, "HSE06-D3(BJ)": 4.74}, "dipole_e_Å": 0.22}]}], "rates": {"celsius": [250, 400, 550], "gas_pressure_Pa": 10, "log10_collisions_with_a_site_per_second": [4.2, 4.2, 4.1], "the_whole_molecule": {"vibrations": "estimated", "entropy_of_adsorption_J_per_mol_K_at_400_C_and_1_bar": -182, "desorption": {"log10_prefactor_per_second_at_400_C": 17.5, "arrhenius_activation_energy_eV_at_400_C": {"r²SCAN+rVV10": 1.36, "rev-vdW-DF2": 1.2, "optB88-vdW": 1.41, "HSE06-D3(BJ)": 1.56}, "log10_rate_constant_per_second": {"r²SCAN+rVV10": [4.3, 7.2, 9.1], "rev-vdW-DF2": [5.9, 8.5, 10.1], "optB88-vdW": [3.9, 6.9, 8.8], "HSE06-D3(BJ)": [2.4, 5.8, 7.9], "spread": [3.5, 2.7, 2.2]}}, "log10_share_of_sites_taken_if_it_did_not_react": {"r²SCAN+rVV10": [-0.3, -3.1, -5.0], "rev-vdW-DF2": [-1.7, -4.3, -6.0], "optB88-vdW": [-0.2, -2.8, -4.7], "HSE06-D3(BJ)": [0.0, -1.7, -3.8], "spread": [1.7, 2.6, 2.2]}}, "reactions": [{"equation": "N–H* + MoO₂Cl₂ → N–MoO₂Cl* + HCl", "vibrations": "calculated and estimated", "over_its_transition_state_from_the_bound_molecule": {"log10_prefactor_per_second_at_400_C": 13.2, "arrhenius_activation_energy_eV_at_400_C": {"r²SCAN+rVV10": 1.25, "rev-vdW-DF2": 1.21, "optB88-vdW": 1.25, "HSE06-D3(BJ)": 1.25}, "log10_rate_constant_per_second": {"r²SCAN+rVV10": [1.2, 3.8, 5.6], "rev-vdW-DF2": [1.5, 4.1, 5.8], "optB88-vdW": [1.2, 3.9, 5.6], "HSE06-D3(BJ)": [1.2, 3.9, 5.6], "spread": [0.3, 0.3, 0.2]}}, "log10_reverse_rate_constant_per_second": {"r²SCAN+rVV10": [9.9, 10.6, 11.1], "rev-vdW-DF2": [9.7, 10.5, 11.0], "optB88-vdW": [9.4, 10.2, 10.8], "HSE06-D3(BJ)": [9.5, 10.3, 10.8], "spread": [0.5, 0.4, 0.3]}, "desorption_of_its_by_product": {"log10_prefactor_per_second_at_400_C": 15.2, "arrhenius_activation_energy_eV_at_400_C": {"r²SCAN+rVV10": 0.46, "rev-vdW-DF2": 0.42, "optB88-vdW": 0.5, "HSE06-D3(BJ)": 0.46}, "log10_rate_constant_per_second": {"r²SCAN+rVV10": [10.7, 11.7, 12.4], "rev-vdW-DF2": [11.2, 12.1, 12.7], "optB88-vdW": [10.4, 11.5, 12.2], "HSE06-D3(BJ)": [10.8, 11.8, 12.4], "spread": [0.8, 0.6, 0.5]}}, "log10_chance_that_a_colliding_molecule_reacts_before_it_leaves": {"r²SCAN+rVV10": [-3.2, -3.4, -3.6], "rev-vdW-DF2": [-4.4, -4.4, -4.3], "optB88-vdW": [-2.7, -3.0, -3.2], "HSE06-D3(BJ)": [-1.3, -2.0, -2.3], "spread": [3.1, 2.4, 2.0]}, "log10_rate_per_site_per_second_if_it_were_the_only_reaction": {"r²SCAN+rVV10": [0.8, 0.7, 0.6], "rev-vdW-DF2": [-0.1, -0.2, -0.2], "optB88-vdW": [1.0, 1.1, 0.9], "HSE06-D3(BJ)": [1.2, 2.2, 1.8], "spread": [1.3, 2.4, 2.0]}}, {"equation": "[C₆H₅O]* + MoO₂Cl₂ → Cl* + [C₆H₅O]MoO₂Cl, where the inhibitor's group is in square brackets", "vibrations": "estimated", "over_its_transition_state_from_the_bound_molecule": {"log10_prefactor_per_second_at_400_C": 13.2, "log10_rate_constant_per_second": {"r²SCAN+rVV10": [-6.9, -2.4, 0.4], "rev-vdW-DF2": [-5.9, -1.7, 1.0], "optB88-vdW": [-6.7, -2.3, 0.5], "HSE06-D3(BJ)": [-6.8, -2.3, 0.5], "spread": [1.0, 0.7, 0.6]}}, "log10_rate_per_site_per_second_if_it_were_the_only_reaction": {"r²SCAN+rVV10": [-7.2, -5.5, -4.5], "rev-vdW-DF2": [-7.6, -6.0, -4.9], "optB88-vdW": [-6.9, -5.0, -4.1], "HSE06-D3(BJ)": [-6.8, -4.0, -3.3], "spread": [0.8, 2.0, 1.6]}}]}}, "on_the_layer_with_one_molecule_missing": {"the_layer_alone": {"room_above_the_roomiest_site_Å": 5.8, "gap_eV": {"r²SCAN+rVV10": 3.77, "HSE06-D3(BJ)": 4.59}, "band_edges_from_the_vacuum_eV": {"r²SCAN+rVV10": {"highest_filled": -4.79, "lowest_empty": -1.01}, "HSE06-D3(BJ)": {"highest_filled": -5.41, "lowest_empty": -0.82}}, "dipole_e_Å": 0.35}, "binding": {"value": {"quantity": "adsorption energy of the whole precursor, which is negative where it binds", "eV": {"r²SCAN+rVV10": -1.45, "HSE06-D3(BJ)": -1.71, "optB88-vdW": -1.48, "rev-vdW-DF2": -1.27}, "agreement": "The slab's 4 methods with dispersion agree on the sign, and span 0.44 eV, or 30% of r²SCAN+rVV10's value."}, "held_by": "bonding of its Mo to the face's N, hydrogen bonding of its O to the face's H and hydrogen bonding of its Cl to the face's H", "shortest_distances_Å": {"its Cl to the face's H": 2.46, "its O to the face's H": 1.93, "its Mo to the face's N": 2.2}, "height_of_its_Mo_above_the_undisturbed_layer's_highest_heavy_atom_Å": -2.7, "bader_charge_of_the_bound_molecule_e": -0.25}, "reactions": [{"sort": "exchange of its Cl with the face's N–H", "equation": "N–H* + MoO₂Cl₂ → N–MoO₂Cl* + HCl", "outcome": "DFT converged a saddle, which in the learned potential leads from the whole precursor to the products. On the way in between the inhibitors, the potential found no hump that lay above both its own top of the reaction and a level 1.1 eV under the gas.", "values": [{"quantity": "energy of the saddle, from the layer and the gas apart", "eV": {"r²SCAN+rVV10": -0.53, "HSE06-D3(BJ)": -0.77, "optB88-vdW": -0.61, "rev-vdW-DF2": -0.4}, "agreement": "The slab's 4 methods with dispersion agree on the sign, and span 0.37 eV, or 70% of r²SCAN+rVV10's value."}, {"quantity": "barrier, from the bound precursor to the saddle", "eV": {"r²SCAN+rVV10": 0.92, "HSE06-D3(BJ)": 0.94, "optB88-vdW": 0.87, "rev-vdW-DF2": 0.87}, "agreement": "The slab's 4 methods with dispersion span 0.07 eV, or 8% of r²SCAN+rVV10's value."}, {"quantity": "reaction energy with its last product in the gas, from the layer and the gas apart", "eV": {"r²SCAN+rVV10": -0.3, "HSE06-D3(BJ)": -0.54, "optB88-vdW": -0.34, "rev-vdW-DF2": -0.21}, "agreement": "The slab's 4 methods with dispersion agree on the sign, and span 0.33 eV, or 110% of r²SCAN+rVV10's value."}], "states": [{"state": "the reaction's top", "energy_eV": -0.53, "lengths_Å": {"Mo119–N97": 2.15, "N97–H99": 1.06, "Mo119–Cl122": 3.19, "H99–Cl122": 1.99}, "height_of_its_Mo_above_the_undisturbed_layer's_highest_heavy_atom_Å": -2.5, "bonded_neighbours_Å": {"N97": "H98 1.03, H99 1.06, Si63 1.81, Mo119 2.15", "H99": "N97 1.06", "Mo119": "O121 1.67, O120 1.68, N97 2.15, N103 2.63, Cl123 2.29", "Cl122": "none"}, "bader_charges_e": {"N97": -1.56, "H99": 0.47, "Mo119": 2.51, "Cl122": -0.74}, "gap_eV": {"r²SCAN+rVV10": 1.16, "HSE06-D3(BJ)": 2.12}, "dipole_e_Å": -0.35}, {"state": "the surface without what leaves", "energy_eV": -0.3, "lengths_Å": {"Mo119–N97": 2.02}, "height_of_its_Mo_above_the_undisturbed_layer's_highest_heavy_atom_Å": -3.0, "bonded_neighbours_Å": {"N97": "H98 1.02, Si63 1.73, Mo119 2.02", "Mo119": "O121 1.69, O120 1.72, N97 2.02, N91 2.42, N103 2.45, Cl123 2.46"}, "bader_charges_e": {"N97": -1.63, "Mo119": 2.58}, "gap_eV": {"r²SCAN+rVV10": 2.16, "HSE06-D3(BJ)": 3.19}, "dipole_e_Å": -0.46}], "positions_Å": {"the reaction's top": "Si63 1.49 4.24 12.32; N97 1.53 5.07 13.92; H98 0.92 5.89 13.88; H99 2.51 5.47 13.99; N103 1.02 2.03 14.91; Mo119 1.52 4.38 15.96; O120 1.57 5.96 16.54; O121 2.69 3.53 16.79; Cl122 4.32 5.40 14.82; Cl123 -0.52 3.86 16.88"}, "notes_on_the_results": {"doubts": ["In the learned potential its products didn't keep the equation's bonds while they lay together on the surface, so only their energy apart is given."]}}, {"sort": "an attack at the O that anchors the inhibitor, with a ligand going to the face's Si", "equation": "[C₆H₅O]* + MoO₂Cl₂ → Cl* + [C₆H₅O]MoO₂Cl", "outcome": "DFT converged a saddle, which in the learned potential leads from the whole precursor to the products. On the way in between the inhibitors, the potential found no hump that lay above both its own top of the reaction and a level 1.1 eV under the gas.", "values": [{"quantity": "energy of the saddle, from the layer and the gas apart", "eV": {"r²SCAN+rVV10": 0.66, "HSE06-D3(BJ)": 0.45, "optB88-vdW": 0.5, "rev-vdW-DF2": 0.64}, "agreement": "The slab's 4 methods with dispersion agree on the sign, and span 0.21 eV, or 32% of r²SCAN+rVV10's value."}, {"quantity": "barrier, from the bound precursor to the saddle", "eV": {"r²SCAN+rVV10": 2.11, "HSE06-D3(BJ)": 2.16, "optB88-vdW": 1.98, "rev-vdW-DF2": 1.91}, "agreement": "The slab's 4 methods with dispersion span 0.25 eV, or 12% of r²SCAN+rVV10's value."}, {"quantity": "reaction energy with all the products on the surface, from the layer and the gas apart", "eV": {"r²SCAN+rVV10": -0.54, "HSE06-D3(BJ)": -0.7, "optB88-vdW": -0.6, "rev-vdW-DF2": -0.44}, "agreement": "The slab's 4 methods with dispersion agree on the sign, and span 0.26 eV, or 48% of r²SCAN+rVV10's value."}, {"quantity": "reaction energy with its last product in the gas, from the layer and the gas apart", "eV": {"r²SCAN+rVV10": 0.36, "HSE06-D3(BJ)": 0.35, "optB88-vdW": 0.35, "rev-vdW-DF2": 0.27}, "agreement": "The slab's 4 methods with dispersion agree on the sign, and span 0.09 eV, or 25% of r²SCAN+rVV10's value."}], "states": [{"state": "the reaction's top", "energy_eV": 0.66, "lengths_Å": {"Mo119–O106": 2.07, "Cl122–Si62": 2.27, "Mo119–Cl122": 3.19, "O106–Si62": 2.15}, "height_of_its_Mo_above_the_undisturbed_layer's_highest_heavy_atom_Å": -2.5, "bonded_neighbours_Å": {"Si62": "N68 1.75, N56 1.76, N94 1.76, O106 2.15, Cl122 2.27", "O106": "C107 1.38, Mo119 2.07, Si62 2.15", "Mo119": "O120 1.68, O121 1.69, O106 2.07, N94 2.22, Cl123 2.33", "Cl122": "Si62 2.27"}, "bader_charges_e": {"Si62": 3.1, "O106": -1.24, "Mo119": 2.57, "Cl122": -0.75}, "gap_eV": {"r²SCAN+rVV10": 1.57, "HSE06-D3(BJ)": 2.57}, "dipole_e_Å": -0.37}, {"state": "the products on the surface", "energy_eV": -0.54, "lengths_Å": {"Mo119–O106": 1.91, "Cl122–Si62": 2.09, "Mo119–Cl122": 3.81, "O106–Si62": 3.62}, "height_of_its_Mo_above_the_undisturbed_layer's_highest_heavy_atom_Å": -2.0, "bonded_neighbours_Å": {"Si62": "N56 1.70, N68 1.72, N94 1.75, Cl122 2.09", "O106": "C107 1.36, Mo119 1.91", "Mo119": "O120 1.68, O121 1.70, O106 1.91, Cl123 2.31, N94 2.47", "Cl122": "Si62 2.09"}, "bader_charges_e": {"Si62": 3.17, "O106": -1.15, "Mo119": 2.59, "Cl122": -0.8}, "gap_eV": {"r²SCAN+rVV10": 1.97, "HSE06-D3(BJ)": 2.99}, "dipole_e_Å": -0.26}, {"state": "the surface without what leaves", "energy_eV": 0.36, "lengths_Å": {"Cl122–Si62": 2.11}, "bonded_neighbours_Å": {"Si62": "N56 1.71, N94 1.71, N68 1.71, Cl122 2.11", "Cl122": "Si62 2.11"}, "bader_charges_e": {"Si62": 3.18, "Cl122": -0.81}, "gap_eV": {"r²SCAN+rVV10": 4.03, "HSE06-D3(BJ)": 4.69}, "dipole_e_Å": 0.22}]}], "rates": {"celsius": [250, 400, 550], "gas_pressure_Pa": 10, "log10_collisions_with_a_site_per_second": [4.2, 4.2, 4.1], "the_whole_molecule": {"vibrations": "estimated", "entropy_of_adsorption_J_per_mol_K_at_400_C_and_1_bar": -205, "desorption": {"log10_prefactor_per_second_at_400_C": 18.6, "arrhenius_activation_energy_eV_at_400_C": {"r²SCAN+rVV10": 1.39, "rev-vdW-DF2": 1.22, "optB88-vdW": 1.42, "HSE06-D3(BJ)": 1.65}, "log10_rate_constant_per_second": {"r²SCAN+rVV10": [5.2, 8.2, 10.1], "rev-vdW-DF2": [6.9, 9.5, 11.2], "optB88-vdW": [5.0, 8.0, 9.9], "HSE06-D3(BJ)": [2.7, 6.2, 8.5], "spread": [4.2, 3.3, 2.7]}}, "log10_share_of_sites_taken_if_it_did_not_react": {"r²SCAN+rVV10": [-1.0, -4.1, -6.0], "rev-vdW-DF2": [-2.7, -5.4, -7.1], "optB88-vdW": [-0.8, -3.9, -5.8], "HSE06-D3(BJ)": [0.0, -2.1, -4.4], "spread": [2.7, 3.3, 2.7]}}, "reactions": [{"equation": "N–H* + MoO₂Cl₂ → N–MoO₂Cl* + HCl", "vibrations": "calculated and estimated", "over_its_transition_state_from_the_bound_molecule": {"log10_prefactor_per_second_at_400_C": 13.2, "arrhenius_activation_energy_eV_at_400_C": {"r²SCAN+rVV10": 0.98, "rev-vdW-DF2": 0.93, "optB88-vdW": 0.93, "HSE06-D3(BJ)": 1.0}, "log10_rate_constant_per_second": {"r²SCAN+rVV10": [3.8, 5.9, 7.3], "rev-vdW-DF2": [4.3, 6.3, 7.5], "optB88-vdW": [4.3, 6.3, 7.6], "HSE06-D3(BJ)": [3.6, 5.7, 7.1], "spread": [0.7, 0.6, 0.5]}}, "log10_chance_that_a_colliding_molecule_reacts_before_it_leaves": {"r²SCAN+rVV10": [-1.4, -2.3, -2.8], "rev-vdW-DF2": [-2.6, -3.3, -3.6], "optB88-vdW": [-0.7, -1.7, -2.4], "HSE06-D3(BJ)": [-0.1, -0.6, -1.4], "spread": [2.5, 2.7, 2.2]}, "log10_rate_per_site_per_second_if_it_were_the_only_reaction": {"r²SCAN+rVV10": [2.8, 1.9, 1.3], "rev-vdW-DF2": [1.6, 0.9, 0.5], "optB88-vdW": [3.4, 2.4, 1.7], "HSE06-D3(BJ)": [3.5, 3.5, 2.7], "spread": [1.9, 2.6, 2.2]}}, {"equation": "[C₆H₅O]* + MoO₂Cl₂ → Cl* + [C₆H₅O]MoO₂Cl, where the inhibitor's group is in square brackets", "vibrations": "estimated", "over_its_transition_state_from_the_bound_molecule": {"log10_prefactor_per_second_at_400_C": 13.2, "log10_rate_constant_per_second": {"r²SCAN+rVV10": [-7.7, -3.0, 0.0], "rev-vdW-DF2": [-5.8, -1.5, 1.2], "optB88-vdW": [-6.4, -2.0, 0.8], "HSE06-D3(BJ)": [-8.1, -3.4, -0.3], "spread": [2.3, 1.9, 1.5]}}, "log10_rate_per_site_per_second_if_it_were_the_only_reaction": {"r²SCAN+rVV10": [-8.7, -7.1, -6.0], "rev-vdW-DF2": [-8.4, -6.9, -5.9], "optB88-vdW": [-7.2, -5.9, -5.1], "HSE06-D3(BJ)": [-8.1, -5.5, -4.7], "spread": [1.5, 1.6, 1.3]}}]}}, "run_times": ["annealing of the layer with the learned potential PET-MAD and D3(BJ), 2 runs (118 to 131 atoms): 426 to 702 s each on 16 vCPUs (AMD EPYC, Intel Xeon).", "search for the precursor's poses on the layer with the learned potential PET-MAD and D3(BJ), 2 runs (123 to 136 atoms): 731 to 1,171 s each on 16 vCPUs (AMD EPYC, Intel Xeon).", "search for the precursor's reaction in the layer with the learned potential PET-MAD and D3(BJ), 4 runs (123 to 136 atoms): 1,700 to 3,532 s each on 16 vCPUs (AMD EPYC, Intel Xeon).", "r²SCAN+rVV10 relaxation of a molecule in the DFT code, with the learned potential PET-MAD choosing the steps, 4 runs (2 to 16 atoms): 15 to 256 s each on 8 vCPUs (AMD EPYC, Intel Xeon).", "r²SCAN+rVV10 single point of a molecule in the DFT code, with a search for lower electronic states, 4 runs (2 to 16 atoms): 16 to 200 s each on 8 vCPUs (AMD EPYC, Intel Xeon).", "r²SCAN+rVV10 relaxation, with the learned potential PET-MAD choosing the steps, 19 runs (107 to 136 atoms): 21 to 225 s each on 16 vCPUs (AMD EPYC, Intel Xeon).", "anneals by molecular dynamics, and relaxations with a learned potential, and not DFT, 6 runs (123 to 136 atoms): 128 to 215 s each on one shared H100.", "r²SCAN+rVV10 single point, with a search for lower electronic states, 15 runs (107 to 136 atoms): 46 to 469 s each on 16 vCPUs (AMD EPYC, Intel Xeon).", "r²SCAN+rVV10 search for a saddle in the DFT code, with the learned potential PET-MAD choosing the steps, 4 runs (123 to 136 atoms): 82 to 188 s each on 16 vCPUs (Intel Xeon).", "rev-vdW-DF2 single point, with a search for lower electronic states, 2 runs (118 to 131 atoms): 46 to 93 s each on 16 vCPUs (Intel Xeon).", "optB88-vdW single point, with a search for lower electronic states, 2 runs (118 to 131 atoms): 51 to 85 s each on 16 vCPUs (Intel Xeon).", "HSE06-D3(BJ) single point, with a search for lower electronic states, 2 runs (118 to 131 atoms): 152 to 194 s each on 16 vCPUs (AMD EPYC).", "rev-vdW-DF2 single point of a molecule in the DFT code, with a search for lower electronic states, 4 runs (2 to 16 atoms): 15 to 68 s each on 8 vCPUs (AMD EPYC, Intel Xeon).", "optB88-vdW single point of a molecule in the DFT code, with a search for lower electronic states, 4 runs (2 to 16 atoms): 11 to 79 s each on 8 vCPUs (AMD EPYC, Intel Xeon).", "HSE06-D3(BJ) single point of a molecule in the DFT code, with a search for lower electronic states, 2 runs (2 to 5 atoms): 14 to 23 s each on 8 vCPUs (AMD EPYC).", "HSE06-D3(BJ) single point of a molecule in the DFT code, with a search for lower electronic states, 2 runs (16 atoms): 52 to 53 s each on 16 vCPUs (AMD EPYC, Intel Xeon).", "rev-vdW-DF2 single points on 7 structures in the DFT code, with a search for lower electronic states (136 atoms): 578 s on 16 vCPUs (Intel Xeon).", "optB88-vdW single points on 7 structures in the DFT code, with a search for lower electronic states (136 atoms): 407 s on 16 vCPUs (Intel Xeon).", "HSE06-D3(BJ) single points on 7 structures in the DFT code, with a search for lower electronic states (136 atoms): 1,735 s on 16 vCPUs (Intel Xeon).", "r²SCAN+rVV10 force constants by finite differences in the DFT code, 4 runs (118 to 136 atoms): 361 to 1,121 s each on 16 vCPUs (AMD EPYC, Intel Xeon).", "r²SCAN+rVV10 force constants by finite differences in the DFT code (5 atoms): 143 s on 8 vCPUs (AMD EPYC).", "rev-vdW-DF2 single points on 6 structures in the DFT code, with a search for lower electronic states (123 atoms): 431 s on 16 vCPUs (Intel Xeon).", "optB88-vdW single points on 6 structures in the DFT code, with a search for lower electronic states (123 atoms): 633 s on 16 vCPUs (Intel Xeon).", "HSE06-D3(BJ) single points on 6 structures in the DFT code, with a search for lower electronic states (123 atoms): 1,142 s on 16 vCPUs (Intel Xeon)."]}